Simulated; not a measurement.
{"formula": "CoIrCl6", "space_group": "P1", "property": "electric field gradients and quadrupole couplings", "method": {"name": "r²SCAN+U+rVV10 (U = 2.3 eV on Co)", "program": "dft", "known_error": "These runs use the DFT code's usual PAW data, as the ground state did."}, "notes": ["The gradients are for atoms at rest. Vzz is the tensor's principal value of largest size. A coupling is the size of eQVzz/h, for the isotope's tabulated quadrupole moment Q (Stone, IAEA, INDC(NDS)-0833, 2021). A site's number counts its element's sites in the structure's order.", "Spin–orbit coupling is left out, which can move the gradients at and beside Ir. In our tests it moved some heavy elements' by next to nothing, and Bi's in Bi₂Se₃ by over half.", "The gradients are those of the magnetic state, whose order, uneven filling of the orbitals or slight distortion can give a site a gradient or an asymmetry that the structure's symmetry forbids. Where it makes a site's atoms differ, the largest is given. An NQR line leaves out the hyperfine field of that order, which would split it.", "The gradient at Ir depends on how its open d shell is filled, which spin–orbit coupling, left out here, can change. In our tests on four salts of Fe with nearly degenerate d orbitals, the splittings were mostly 1.6 to 3 times too large.", "The remaining notes are on the crystal's structure and ground state.", "The magnetic orders were compared without spin–orbit coupling, which is strong on Ir, and can change which is lowest.", "r²SCAN+U+rVV10 can choose the wrong magnetic order, or give one to a crystal that really has none.", "With a U, an order of the d orbitals can distort a crystal far more than it really does."], "caution": "The crystal's structure or ground state is in some doubt; see the notes after the results.", "structure": {"cell": {"a": 5.969, "b": 6.014, "c": 6.053, "alpha": 60.24, "beta": 70.38, "gamma": 80.52}, "sites": [["Co", "1a", 0, 0, 0], ["Ir", "1a", 0.9998, 0.6659, 0.6653], ["Cl", "1a", 0.2348, 0.6745, 0.8991], ["Cl", "1a", 0.2369, 0.3444, 0.5969], ["Cl", "1a", 0.2387, 0.9739, 0.2672], ["Cl", "1a", 0.7602, 0.3461, 0.0543], ["Cl", "1a", 0.7638, 0.6771, 0.4241], ["Cl", "1a", 0.7644, 0.9793, 0.7512]], "relaxed_in": "r²SCAN+U+rVV10 (U = 2.3 eV on Co)", "starting_structure": "a calculated one from the Open Quantum Materials Database"}, "values": {"sites": {"Co": {"Vzz_1e21_V_per_m2": 8.93, "asymmetry": 0.28, "isotope": "59Co", "quadrupole_coupling_size_MHz": 90.7, "highest_NQR_line_MHz": 19.3}, "Ir": {"Vzz_1e21_V_per_m2": 4.66, "asymmetry": 0.68, "Vzz_axis": "at 52° to its shortest bond (to Cl)", "isotope": "191Ir", "quadrupole_coupling_size_MHz": 91.9, "highest_NQR_line_MHz": 49.4}, "Cl1": {"Vzz_1e21_V_per_m2": 17.5, "asymmetry": 0.71, "isotope": "35Cl", "quadrupole_coupling_size_MHz": 34.6, "highest_NQR_line_MHz": 18.7}, "Cl2": {"Vzz_1e21_V_per_m2": 17.8, "asymmetry": 0.69, "isotope": "35Cl", "quadrupole_coupling_size_MHz": 35.2, "highest_NQR_line_MHz": 19.0}, "Cl3": {"Vzz_1e21_V_per_m2": 18.0, "asymmetry": 0.69, "isotope": "35Cl", "quadrupole_coupling_size_MHz": 35.6, "highest_NQR_line_MHz": 19.2}, "Cl4": {"Vzz_1e21_V_per_m2": 17.9, "asymmetry": 0.71, "isotope": "35Cl", "quadrupole_coupling_size_MHz": 35.4, "highest_NQR_line_MHz": 19.1}, "Cl5": {"Vzz_1e21_V_per_m2": 17.5, "asymmetry": 0.68, "isotope": "35Cl", "quadrupole_coupling_size_MHz": 34.6, "highest_NQR_line_MHz": 18.6}, "Cl6": {"Vzz_1e21_V_per_m2": 18.0, "asymmetry": 0.69, "isotope": "35Cl", "quadrupole_coupling_size_MHz": 35.6, "highest_NQR_line_MHz": 19.1}}}, "ground_state": {"method": "r²SCAN+U+rVV10", "program": "dft", "energy_above_hull_meV_per_atom": 0, "magnetic_order": "ferrimagnetic"}, "notes_on_the_results": {"notes": ["By Löwdin's projections in the DFT code, Ir's d orbitals hold 7.45 electrons, and dxy + dx²−y² − (dxz + dyz)/2 − dz² is +0.05, with z along the axis of Vzz. These counts move charge from anions to cations, so they compare only between sites with like neighbours, and to about 0.03 electron. A positive imbalance makes Vzz more positive, but uneven p orbitals, which aren't counted, often outweigh it.", "The gradient at Ir is less sure than the known error says.", "At Co, Cl1, Cl2, Cl3, Cl4, Cl5 and Cl6, a coarser mesh of k-points may change the gradient by up to a quarter, or by 0.04 × 10²¹ V/m² where it is small.", "The remaining notes are on the crystal's structure and ground state.", "The crystal's structure is within 0.1 Å of space group C2.", "The crystal's relaxation began in space group C2 with 8 atoms in the primitive cell, and didn't keep that symmetry.", "The electrons with a U may settle in several states, and this is the lowest that a search found in this cell.", "The crystal comes out as a metal with its U, which suits insulators: a U favours moments, and an order of charges or orbitals that would open a gap can be missed."]}, "run_times": {"this_property": ["r²SCAN+U+rVV10 single point with electric field gradients (8 atoms, 2,520 k-points, spin-polarised): 6.7 min on 16 vCPUs (Intel Xeon).", "r²SCAN+U+rVV10 single point with electric field gradients on a coarser k-mesh as a check (8 atoms, 1,188 k-points, spin-polarised): 4.3 min on 16 vCPUs (Intel Xeon).", "r²SCAN+U+rVV10 single point (8 atoms, 512 k-points, spin-polarised): 2.9 min on 16 vCPUs (Intel Xeon).", "Together these used 3.7 vCPU-hours."]}}